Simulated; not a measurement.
{"formula": "HfV4Mo", "space_group": "F-43m", "property": "Bader charges", "method": {"name": "r²SCAN, with Bader's analysis of the density", "program": "our DFT code", "known_error": "In our tests on over 100 crystals, our DFT code's and VASP's mean charges of an element differed by 0.01 e in the median, and by about 0.3 e at most, in perchlorates, where our DFT code's match a calculation with all the electrons."}, "notes": ["A Bader charge is not an oxidation state: in a salt it's usually smaller, and in an alloy it also counts how the atoms share the space.", "Our own script averages the atoms' charges, and gives any maximum of the density on a bond between two like atoms of a non-metal or metalloid to those atoms.", "Electrons between the atoms, as in an electride, count as an atom's unless the density has a maximum there.", "The values leave out spin–orbit coupling."], "caution": "The crystal's structure or ground state is in some doubt; see the notes after the results.", "values": {"mean_charges_e": {"Hf": 1.2, "V": -0.11, "Mo": -0.75}, "mean_basin_volumes_Å3": {"Hf": 14.6, "V": 13.7, "Mo": 20.9}}, "structure": {"cell": {"a": 7.123}, "sites": [["Hf", "4a", 0, 0, 0], ["V", "16e", 0.6254, 0.6254, 0.6254], ["Mo", "4c", 0.25, 0.25, 0.25]], "relaxed_in": "r²SCAN", "starting_structure": "a calculated one from the Alexandria database"}, "ground_state": {"method": "r²SCAN", "program": "our DFT code", "energy_above_hull_meV_per_atom": 60, "magnetic_order": "ferromagnetic", "kind_of_order_is_decided_in_this_method": false}, "notes_on_the_results": {"notes": ["The remaining notes are on the crystal's structure and ground state.", "DFT often gives a metal weak moments that the real one lacks, so this one's may not be real."]}, "run_times": {"this_property": ["Our DFT code, r²SCAN single point with Bader charges (6 atoms, 1,024 k-points, spin-polarised): 62 s on 4 vCPUs (AMD EPYC)."]}}